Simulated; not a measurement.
{"formula": "InGa3N4", "space_group": "P-43m", "property": "band gap under pressure", "method": {"name": "r²SCAN, from cells of slightly less and more volume with the shape and atoms relaxed, at 0 K", "program": "dft", "known_error": "In our tests of r²SCAN on nine mostly stiff crystals without moments, the gap's dE/d ln V was on average 1.0 eV from the measured one and its dE/dP 7 meV per GPa, though a soft crystal's error per GPa can be many times that."}, "notes": ["The remaining notes are on the crystal's structure and ground state.", "The gap in r²SCAN is typically 20 to 30% too narrow, by our tests."], "structure": {"cell": {"a": 4.623}, "sites": [["In", "1a", 0, 0, 0], ["Ga", "3c", 0, 0.5, 0.5], ["N", "4e", 0.2645, 0.2645, 0.2645]], "relaxed_in": "r²SCAN", "starting_structure": "a calculated one from the Alexandria database"}, "values": {"gap_slope_with_pressure_meV_per_GPa": 30.7, "gap_slope_with_log_volume_eV": -5.5, "least_direct_gap_slope_with_log_volume_eV": -5.5, "hydrostatic_bulk_modulus_GPa": 179}, "ground_state": {"method": "r²SCAN", "program": "dft", "energy_above_hull_meV_per_atom": 55, "band_gap_eV": 1.37, "magnetic_order": "none"}, "notes_on_the_results": {"notes": ["With 2% less and more volume (steps of 0.02 in ln V), and the shape and atoms relaxed, the pressure changes by +3.74 and −3.43 GPa, which is a bulk modulus of 179 GPa.", "The r²SCAN gap changes by +110 meV when squeezed and by −110 meV when stretched, so dE/d ln V is −5.50 eV and dE/dP is 30.7 meV per GPa.", "The gap stays direct, so the least direct gap has nearly the same slope."]}, "run_times": {"this_property": ["r²SCAN relaxation in a fixed cell, 3 runs (8 atoms, 500 k-points): from 8 s (2 steps) to 12 s (3 steps) on 4 vCPUs (AMD EPYC), summing to 29 s.", "r²SCAN single point with band energies, 3 runs (8 atoms, 5×5×5 k-mesh, bands at 19 k-points): 4 to 5 s each on 4 vCPUs (AMD EPYC), summing to 14 s.", "Together these used 2.9 vCPU-minutes."]}}